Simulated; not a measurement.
{"formula": "V2AlC", "space_group": "P6_3/mmc", "property": "sound speeds, the Debye temperature, and rough estimates of the thermal conductivity", "method": {"name": "Christoffel's equation for sound, starting from the crystal as relaxed in revPBE+D3", "program": "dft", "run_in": "revPBE+D3", "by_quantity": ["Debye temperature, longitudinal speed of sound, transverse speed of sound: revPBE+D3, from the elastic constants"], "in_general": "The elastic constants, from strained cells in the ground state's own method, give the speeds and the Debye temperature. Cahill's model gives the conductivity of a glass, and Slack's formula a rough one for the crystal, with no scattering calculated and the anharmonicity guessed from Poisson's ratio. In our test on 51 measured crystals, with r²SCAN's elastic constants, Slack's was typically off by a factor of 2.6, either way. The ground state's own program gives the stresses. Our own scripts fit the elastic constants to them, and apply the published formulas."}, "structure": {"cell": {"a": 2.848, "c": 12.92}, "sites": [["V", "4f", "1/3", "2/3", 0.5871], ["Al", "2c", "1/3", "2/3", 0.25], ["C", "2a", 0, 0, 0]], "relaxed_in": "revPBE+D3", "starting_structure": "a calculated one from the Materials Project"}, "values": {"longitudinal_sound_speed_of_a_polycrystal_in_km/s": 8.77, "shear_sound_speed_of_a_polycrystal_in_km/s": 5.4, "Debye_mean_of_the_sound_speeds_in_km/s": 5.94, "highest_sound_speed_in_any_direction_in_km/s": 9.06, "lowest_sound_speed_in_any_direction_in_km/s": 4.93, "acoustic_impedance_of_a_polycrystal_in_MRayl": 45.2, "Debye_temperature_from_the_elastic_constants_in_K": 787, "least_lattice_thermal_conductivity_at_300_K_by_Cahill's_model_in_W/(m_K)": 1.52, "lattice_thermal_conductivity_at_300_K_by_Slack's_formula_in_W/(m_K)": null}, "notes_on_the_results": {"notes": ["Sound, from the elastic constants by the DFT code's revPBE+D3: in a polycrystal 8.77 km/s lengthwise and 5.40 in shear, from a bulk modulus of 197 GPa, a shear modulus of 150 GPa and a density of 5.16 g/cm³. Its acoustic impedance is 45.2 MRayl.", "The three waves' speeds in km/s are 8.50, 5.87 and 5.24 along a; 8.46, 5.87 and 5.87 along c. Over all directions they range from 4.93 to 9.06.", "Debye temperature: 787 K, from a mean speed of 5.94 km/s, which is over the single crystal's directions and weights the slowest waves most.", "Cahill's model gives 1.52 W/(m K) at 300 K for the conductivity that its lattice would have as a glass, which is roughly the least that it could have.", "In revPBE+D3 it is a metal, whose electrons carry and scatter heat, so Slack's estimate is left out."]}, "run_times": {"this_calculation": ["revPBE+D3 relaxation in a fixed cell for the elastic constants, 4 runs (8 atoms, 3,456 k-points): from 6 s (3 steps) to 48 s (4 steps) on 16 vCPUs, summing to 1.8 min."]}}